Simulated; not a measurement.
{"formula": "Pb2Bi2Se5", "space_group": "P-3m1", "property": "refractive index and optical absorption", "method": {"name": "r²SCAN+rVV10 by independent particles, moved to HSE06's gap, without excitons, local fields, phonons or spin–orbit coupling", "program": "dft", "known_error": "In our test on PbTe, whose gap spin–orbit coupling nearly closes, this method falsely made it a solar cell of 28% efficiency."}, "notes": ["Local fields would lower the index and the absorption most for light polarised perpendicular to its layers. In our tests on four layered semiconductors, that index less the one within the layers was 0.2 to 0.6 too high, so a large birefringence may be half the real one, and a small one many times too small or of the wrong sign. If p, d or f levels of Pb and Bi form a band edge, spin–orbit coupling mixes them, which can brighten a weak or forbidden transition, though not one that parity forbids.", "The onsets share the error of HSE06's gap. In our tests on 56 compounds of Tl, Pb or Bi, HSE06 without spin–orbit coupling missed the measured gap by 0.5 eV on average, and was usually too wide.", "The remaining notes are on the crystal's structure and ground state.", "The ground state's two gaps alone don't show whether spin–orbit coupling has inverted the bands.", "Without spin–orbit coupling, the gap in r²SCAN+rVV10 of a compound of Pb, Bi or Po can be far wider than the real one, as it is in PbTe and Bi₂Te₃.", "With spin–orbit coupling a gap in r²SCAN+rVV10 is usually too narrow, unless the bands are inverted, so it needn't be nearer the real one than the gap without."], "caution": "Some of these results are doubtful; see the notes after them.", "values": {"refractive_index_at_long_wavelengths": 4.09, "electronic_permittivity": 16.8, "refractive_index_at_589_nm": 5.57, "refractive_index_at_589_nm_by_polarisation": {"across c": 5.85, "along c": 4.97}, "birefringence_at_long_wavelengths": 0.101, "birefringence_at_589_nm": 0.879, "abbe_number": null, "onset_of_direct_absorption_at_1_per_μm_eV": 1.35, "onset_above_band_gap_eV": 0.44, "onset_of_direct_absorption_at_10_per_μm_eV": 1.78, "direct_absorption_at_589_nm_per_μm": 16, "efficiency_of_an_ideal_solar_cell_0.5_μm_thick_by_direct_absorption_percent": 22.0}, "structure": {"cell": {"a": 4.223, "c": 16.877}, "sites": [["Pb", "2d", "1/3", "2/3", 0.1089], ["Bi", "2c", 0, 0, 0.3298], ["Se", "1a", 0, 0, 0], ["Se", "2d", "1/3", "2/3", 0.4186], ["Se", "2d", "1/3", "2/3", 0.7833]], "relaxed_in": "r²SCAN+rVV10", "starting_structure": "a calculated one from the Materials Project"}, "ground_state": {"method": "r²SCAN+rVV10", "program": "dft", "energy_above_hull_meV_per_atom": 3, "magnetic_order": "none"}, "notes_on_the_results": {"notes": ["Spin–orbit coupling takes much of HSE06's gap, so this spectrum, which lacks it, may be far from the real one.", "Every transition is moved up by 0.19 eV, which makes the least direct gap 0.92 eV, as in HSE06. That is also its band gap.", "The transition across r²SCAN+rVV10's least direct gap, at Γ, is weak: its Kane energy 2|p|²/m is 0.50 eV, as a mean over polarisations (0.00 across c and 1.5 along c). The first transition at that point whose mean Kane energy is 1 eV or more lies 1.12 eV higher.", "Direct absorption that is under 1 per μm, but can still matter in a thick piece, begins at the least direct gap of 0.92 eV.", "The polarisations' onsets lie close together: their spread, from where one reaches 1 per μm to where all do, is 0.05 eV.", "Up to 8 eV, the mean ε₂, smoothed, has a peak of 46 at 3.0 eV.", "Light of 589 nm lies above the direct gap, so the index there is the real part of a complex one, which we haven't tested and which can change fast with the wavelength. The mean index rises by 0.6902 from 656 to 486 nm, for an Abbe number of 6.6, which doesn't count, since the crystal absorbs at or near those wavelengths.", "Sunlight (AM1.5G) offers 52.1 mA/cm² above the band gap of 0.92 eV, of which a film 500 nm thick on a mirror, with no reflection at its front, absorbs 38.5. With only the radiative loss of a perfect absorber with that gap, a film's efficiency would be 22.0%.", "Spin–orbit coupling, which is left out, narrows the least direct gap by 0.64 eV, and may move the onsets by as much. A solar cell's efficiency could be far from this one.", "Spin–orbit coupling may invert these bands, which would make this spectrum's edge false."]}, "run_times": {"this_property": ["HSE06 single point with band energies (9 atoms, 98 k-points, bands at 5 k-points): 29 s on 16 vCPUs (AMD EPYC).", "r²SCAN+rVV10 single point with independent-particle optics, 2 runs (9 atoms, 225 k-points): 33 s (1 k-point for the optics, 15 empty bands) and 4.2 min (47 empty bands) on 4 vCPUs (AMD EPYC).", "Together these used 27 vCPU-minutes."]}}